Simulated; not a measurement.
{"what": "The least recoil energy that knocks Sn off a surface, as in sputtering and in the ion step of plasma atomic layer etching", "surface": "bare rutile SnO₂(110)", "kick": "It's given to the Sn atom, 50° from the outward normal, towards one azimuth that was drawn at random from those with no atom straight ahead.", "series": "Other records change the material, its ending, the modifier, its coverage, the kicked atoms or the angle.", "method": "Born–Oppenheimer molecular dynamics in plane-wave PAW DFT, with r²SCAN in VASP, a cutoff of 400 eV and no dipole correction. It has Γ alone, Gaussian smearing of 0.08 eV, whose free energy it follows, and the PAW files O and Sn_d.", "search": "The kicked atoms are given one common velocity, and the rest start still, at 0 K. Velocity Verlet moves them on VASP's forces, with no thermostat and a time step that keeps each move under about 0.1 Å. As bonds stretch, the electrons are solved again from spin-polarised starts, and a lower state is taken. A trial near the threshold then goes back to about where that state became the lower. The energy that it still gains is added to the outward motion of the kicked atoms and their ligands. A trial ends once the leading atom has turned back, or has come clear, with whatever it carries, by 2.5 Å more than the covalent radii's sum and at least 4 Å, or by 0.8 Å less once it's over the whole slab and pulled by under 0.2 eV/Å. One that does neither in 1.6 ps or 700 steps, or that nears the slab's next image, counts as not leaving. One that is clear counts as leaving if it has energy to spare. That is its kinetic energy along the normal, less the binding that remains and the numerical drift of the total energy, of which a hot molecule, or one with atoms that weren't kicked, is charged only its rise's share. The binding comes from the slab and the fragment calculated apart, each neutral and as it stands. Kicks are tried until one that takes it off and one that doesn't lie within 6%. That assumes that a stronger kick never does less, which can fail where the atom runs into others or can take them with it.", "limits": "This is one site and one direction, and counts only the first flight. What leaves is taken to be neutral, and the electrons stay in their lowest state that was found. Their total spin is free to change, which a real flight may be too quick for, and would then cost more. There are no vibrations, which would spread the threshold, and no spin–orbit coupling, which would lower it for a heavy open-shell atom. It isn't the ion energy at which sputtering begins, since an ion passes on only part of its energy, and that has to be turned outwards.", "check_against_measurements": "Three thresholds in r²SCAN were checked against electron-beam damage. A threshold's largest part is the energy to free an atom, which was checked by 24 elements' cohesive energies, without zero-point or spin–orbit terms. In r²SCAN those are a mean of 0.36 eV (6%) off, and the differences between elements 0.51 eV (25%), of which 94% have the right sign. The three thresholds meet the marks that were set beforehand, and those differences miss theirs, of 20%. Neither check has a surface of this sort, so it's unchecked.", "slab": "Sn₄₈O₉₆, over 129 Å². The slab was cut from the bulk crystal, with 4 trilayers, of which the lowest 2 are held. Its back is bare and relaxed. Binding on this face changes with the number of layers. On the bare slab, split water is bound about 0.1 eV (6%) more weakly than with five or six. Its lattice is r²SCAN+rVV10's, from our DFT code. Its free atoms were relaxed in r²SCAN in VASP, to a largest force of 0.03 eV/Å.", "threshold_in_r²SCAN": {"no_threshold": "The search was stopped unfinished, for want of computing time. A kick of 25.5 eV took the Sn off, as SnO. One of 19.75 eV didn't."}, "the_kicked_atoms": {"about": "In r²SCAN, before the kick. Bonds are judged by distance, up to 1.25 times the covalent radii's sum, but none is counted between a compound's cations, and only one for an H on a non-metal. Bader's charges scatter by about 0.1 e between like atoms.", "kicked_mass_Da": 118.7, "depth_of_the_Sn_under_the_highest_atom_Å": 1.59, "bonds_to_the_rest_Å": {"Sn–O": [1.99, 2.05, 2.05, 2.05, 2.05]}, "in_the_way": "Going straight, a kicked Sn would pass 2.06 Å from Sn 115. They're 3.20 Å apart at rest, and their covalent radii sum to 2.78. So it probably has to squeeze past, and the threshold may not be a measure of its bonds alone.", "Bader_charges_e": {"the_kicked_Sn": 2.48, "mean_of_the_atoms_that_hold_it": {"O": -1.25}}, "the_slab's_gap_on_these_k_points_eV": 1.42}, "frozen_removal_energy": {"about": "The energy to take the kicked atoms far away with every atom frozen, theirs and the slab's, as single points on the r²SCAN structure. The slab and the free atoms are each neutral, and each the lowest that a few starting spins led to. The other methods start from r²SCAN's electronic states, and only rVV10 has long-range dispersion. Nothing relaxes, so it's more than a desorption energy.", "eV": {"r²SCAN": 14.9, "r²SCAN+rVV10": 15.23, "PBEsol": 14.51, "RPBE": 12.48, "HSE06": 15.48}, "the_methods": "agree that it costs energy", "spread_eV": 3.0, "spread_%_of_r²SCAN's": 20.1, "moments_in_r²SCAN_μB": {"free Sn": 2, "the slab that is left": 3.98}}, "trials_in_r²SCAN": [{"kick_eV": 19.75, "outcome": "the Sn turned back", "after_fs": 415, "steps_calculated": 160, "highest_rise_Å": 5.18, "gained_by_changes_of_spin_state_eV": 0.01, "drift_of_the_total_energy_%_of_the_kick": 3.4}, {"kick_eV": 25.5, "outcome": "SnO leaves", "after_fs": 193, "steps_calculated": 100, "highest_rise_Å": 6.11, "kinetic_energy_along_the_normal_eV": 4.27, "binding_that_remains_eV": 0.11, "spare_eV": 3.98, "gained_by_changes_of_spin_state_eV": 0.02, "drift_of_the_total_energy_%_of_the_kick": 1.1}, {"kick_eV": 32.92, "outcome": "SnO₂ leaves", "after_fs": 142, "steps_calculated": 98, "highest_rise_Å": 5.55, "kinetic_energy_along_the_normal_eV": 8.52, "binding_that_remains_eV": 0.01, "spare_eV": 8.41, "gained_by_changes_of_spin_state_eV": 0.05, "drift_of_the_total_energy_%_of_the_kick": 0.5}], "the_slowest_flight_that_left": {"about": "In r²SCAN, after the kick of 25.5 eV. The rise, the kinetic energy and the pull are along the normal, for the centre of mass of the kicked atoms with any ligands that hung on them, less any that have broken away. Their moment is that within the PAW spheres, which hold only part of it.", "columns": ["fs", "rise_Å", "kinetic_energy_eV", "the_cell's_potential_energy_eV", "pull_back_eV_per_Å", "moment_μB"], "rows": [[13.22, 0.53, 9.35, 6.09, 1.31, 0.0], [25.98, 1.03, 9.78, 9.21, -2.05, 0.09], [37.73, 1.51, 10.58, 9.35, -0.68, 0.01], [49.66, 2.01, 10.39, 8.32, 1.43, 0.01], [64.07, 2.58, 9.16, 10.15, 2.5, 0.02], [77.14, 3.07, 7.83, 12.41, 3.21, 0.03], [91.25, 3.54, 6.21, 13.93, 3.41, 0.0], [108.15, 4.04, 4.79, 13.72, 2.1, 0.0], [125.66, 4.51, 4.14, 14.61, 0.84, 0.02], [145.88, 5.02, 3.75, 14.63, 0.97, 0.04], [167.49, 5.54, 3.18, 15.08, 0.86, 0.06], [189.19, 6.02, 2.98, 16.26, 0.32, 0.02]], "hardest_pull_eV_per_Å": 3.5, "at_a_rise_of_Å": 3.31, "as_SnO_comes_clear": {"angle_from_the_normal_deg": 31, "kinetic_energy_of_its_sideways_motion_eV": 1.55, "kinetic_energy_of_its_rotation_and_vibration_eV": 0.48, "kinetic_energy_of_the_slab_eV": 3.22, "largest_move_of_an_atom_of_the_slab_Å": 3.16}}, "tests_of_the_method": {"The frozen removal energy in r²SCAN on a shifted 2×2 mesh": {"eV": 14.93, "difference_eV": 0.03, "difference_%": 0.2}}, "structure": {"about": "In Å, with atoms counted from 0.", "cell": [[11.709, 0.0, 0.0], [4.018, 10.997, 0.0], [0.0, 0.0, 26.9]], "symbols": ["O", "O", "O", "O", "O", "O", "Sn", "Sn", "Sn", "Sn", "Sn", "Sn", "Sn", "Sn", "Sn", "Sn", "Sn", "Sn", "O", "O", "O", "O", "O", "O", "O", "O", "O", "O", "O", "O", "O", "O", "O", "O", "O", "O", "O", "O", "O", "O", "O", "O", "Sn", "Sn", "Sn", "Sn", "Sn", "Sn", "Sn", "Sn", "Sn", "Sn", "Sn", "Sn", "O", "O", "O", "O", "O", "O", "O", "O", "O", "O", "O", "O", "O", "O", "O", "O", "O", "O", "O", "O", "O", "O", "O", "O", "Sn", "Sn", "Sn", "Sn", "Sn", "Sn", "Sn", "Sn", "Sn", "Sn", "Sn", "Sn", "O", "O", "O", "O", "O", "O", "O", "O", "O", "O", "O", "O", "O", "O", "O", "O", "O", "O", "O", "O", "O", "O", "O", "O", "Sn", "Sn", "Sn", "Sn", "Sn", "Sn", "Sn", "Sn", "Sn", "Sn", "Sn", "Sn", "O", "O", "O", "O", "O", "O", "O", "O", "O", "O", "O", "O", "O", "O", "O", "O", "O", "O"], "positions": [[9.784, 2.749, 2.0], [12.405, 4.582, 2.0], [3.318, 6.415, 2.0], [5.939, 8.248, 2.0], [8.56, 10.081, 2.0], [7.163, 0.916, 2.0], [11.706, 0.0, 3.57], [2.619, 1.833, 3.57], [5.24, 3.666, 3.57], [7.861, 5.498, 3.57], [10.482, 7.331, 3.57], [13.104, 9.164, 3.57], [11.095, 3.666, 3.164], [13.716, 5.498, 3.164], [4.628, 7.331, 3.164], [7.25, 9.164, 3.164], [5.852, 0.0, 3.164], [8.474, 1.832, 3.164], [12.303, 1.937, 3.285], [3.216, 3.77, 3.285], [5.837, 5.603, 3.285], [8.458, 7.436, 3.285], [11.079, 9.269, 3.285], [9.682, 0.104, 3.285], [9.886, 5.394, 3.286], [12.507, 7.226, 3.286], [3.42, 9.059, 3.286], [6.041, 10.892, 3.286], [4.644, 1.728, 3.286], [7.265, 3.561, 3.286], [9.784, 2.749, 4.616], [12.405, 4.582, 4.616], [3.318, 6.415, 4.616], [5.939, 8.248, 4.616], [8.56, 10.08, 4.616], [7.163, 0.916, 4.616], [11.706, 0.0, 5.556], [2.619, 1.833, 5.556], [5.24, 3.666, 5.556], [7.861, 5.499, 5.556], [10.482, 7.332, 5.556], [13.103, 9.165, 5.556], [9.784, 2.749, 6.634], [12.405, 4.582, 6.634], [3.318, 6.415, 6.634], [5.939, 8.248, 6.634], [8.56, 10.081, 6.634], [7.163, 0.916, 6.634], [1.308, 0.916, 6.898], [3.93, 2.749, 6.898], [6.551, 4.582, 6.898], [9.172, 6.415, 6.898], [11.793, 8.248, 6.898], [14.414, 10.081, 6.898], [10.341, 4.743, 6.744], [12.962, 6.576, 6.744], [3.875, 8.409, 6.744], [6.496, 10.242, 6.744], [5.099, 1.077, 6.744], [7.72, 2.91, 6.744], [11.848, 2.589, 6.745], [2.76, 4.422, 6.745], [5.381, 6.254, 6.745], [8.002, 8.087, 6.745], [10.624, 9.92, 6.745], [9.226, 0.756, 6.745], [11.706, 0.0, 8.166], [2.619, 1.833, 8.166], [5.24, 3.666, 8.166], [7.861, 5.498, 8.166], [10.482, 7.331, 8.166], [13.104, 9.164, 8.166], [9.782, 2.748, 8.726], [12.404, 4.581, 8.726], [3.316, 6.414, 8.726], [5.937, 8.247, 8.726], [8.559, 10.08, 8.726], [7.161, 0.915, 8.726], [11.707, 0.0, 10.266], [2.62, 1.833, 10.267], [5.241, 3.666, 10.266], [7.862, 5.499, 10.267], [10.483, 7.332, 10.267], [13.104, 9.164, 10.266], [11.093, 3.665, 9.998], [13.714, 5.497, 9.998], [4.627, 7.33, 9.998], [7.248, 9.163, 9.998], [5.851, -0.001, 9.998], [8.472, 1.832, 9.998], [12.264, 1.993, 10.151], [3.177, 3.826, 10.151], [5.798, 5.659, 10.151], [8.419, 7.492, 10.151], [11.041, 9.325, 10.151], [9.643, 0.16, 10.151], [9.925, 5.338, 10.15], [12.547, 7.171, 10.15], [3.459, 9.004, 10.15], [6.08, 10.837, 10.149], [4.683, 1.673, 10.149], [7.304, 3.506, 10.15], [9.782, 2.749, 11.346], [12.404, 4.582, 11.346], [3.316, 6.415, 11.346], [5.937, 8.248, 11.346], [8.559, 10.081, 11.346], [7.161, 0.917, 11.346], [4.019, 10.996, 12.295], [2.622, 1.831, 12.295], [5.243, 3.664, 12.295], [7.864, 5.497, 12.295], [10.485, 7.331, 12.295], [13.106, 9.163, 12.295], [9.786, 2.749, 13.335], [12.407, 4.582, 13.335], [3.319, 6.415, 13.335], [5.941, 8.248, 13.336], [8.562, 10.081, 13.336], [7.164, 0.916, 13.336], [1.311, 0.917, 13.755], [3.931, 2.75, 13.755], [6.553, 4.582, 13.755], [9.174, 6.415, 13.755], [11.795, 8.248, 13.755], [14.416, 10.081, 13.755], [10.382, 4.688, 13.629], [13.003, 6.521, 13.629], [3.915, 8.354, 13.629], [6.537, 10.186, 13.629], [5.139, 1.022, 13.63], [7.76, 2.855, 13.629], [11.811, 2.644, 13.625], [2.724, 4.477, 13.625], [5.345, 6.309, 13.625], [7.966, 8.142, 13.625], [10.587, 9.975, 13.625], [9.19, 0.811, 13.625], [11.707, 0.002, 14.926], [2.62, 1.835, 14.926], [5.241, 3.668, 14.926], [7.862, 5.501, 14.926], [10.484, 7.334, 14.926], [13.105, 9.167, 14.926]], "held_atoms": [0, 1, 2, 3, 4, 5, 6, 7, 8, 9, 10, 11, 12, 13, 14, 15, 16, 17, 18, 19, 20, 21, 22, 23, 24, 25, 26, 27, 28, 29, 30, 31, 32, 33, 34, 35, 36, 37, 38, 39, 40, 41, 42, 43, 44, 45, 46, 47, 48, 49, 50, 51, 52, 53, 54, 55, 56, 57, 58, 59, 60, 61, 62, 63, 64, 65, 66, 67, 68, 69, 70, 71], "kicked_atoms": [114], "direction_of_the_kick": [0.606, 0.469, 0.643], "moves_of_over_0.2_Å_by_the_end_of_the_trial_at_25.5_eV": {"O 103": [-0.07, -0.06, 0.29], "O 108": [0.04, 0.27, 0.09], "O 109": [0.04, 0.21, 0.09], "O 111": [0.29, -0.04, 0.1], "Sn 114": [2.96, 2.48, 6.11], "Sn 115": [0.34, 0.13, 0.41], "Sn 116": [0.27, 0.24, -0.07], "Sn 117": [0.23, 0.18, -0.01], "Sn 118": [0.32, 0.21, -0.09], "Sn 119": [0.17, 0.11, 0.08], "Sn 120": [0.11, 0.28, -0.06], "Sn 121": [0.16, 0.35, 0.03], "Sn 122": [0.27, 0.19, 0.11], "Sn 123": [0.29, 0.05, -0.03], "Sn 124": [0.38, -0.04, 0.0], "Sn 125": [0.25, 0.19, 0.12], "O 126": [0.58, 0.11, 5.49], "O 127": [0.3, 0.12, -0.12], "O 128": [0.21, 0.21, -0.11], "O 129": [0.2, 0.22, 0.11], "O 130": [0.11, 0.17, 0.24], "O 131": [-0.01, 0.05, 0.36], "O 132": [1.11, 2.08, 2.09], "O 133": [0.36, 0.2, -0.17], "O 134": [0.26, 0.16, -0.1], "O 135": [0.25, 0.17, 0.12], "O 136": [0.2, 0.06, 0.22], "O 137": [0.04, -0.02, 0.43], "O 138": [0.23, 0.33, 0.09], "O 139": [-0.14, 0.72, 0.03], "O 140": [0.24, 0.19, -0.01], "O 141": [0.36, 0.1, 0.12], "O 142": [0.62, -0.42, 0.06], "O 143": [0.28, 0.1, -0.01]}}, "run_times": ["r²SCAN relaxation in VASP (144 atoms): 890 s on 32 vCPUs (AMD EPYC).", "single point in VASP (r²SCAN), 6 runs (141 to 144 atoms): 341 to 3,921 s each on 32 vCPUs (AMD EPYC, Intel Xeon).", "single points of a free atom or molecule in VASP, in several spin states (r²SCAN), 3 runs (1 to 3 atoms): 38 to 155 s each on 16 vCPUs (AMD EPYC, Intel Xeon).", "a leg of a r²SCAN trajectory in VASP, 35 runs (144 atoms): 1,507 to 7,993 s each on 32 vCPUs (AMD EPYC, Intel Xeon).", "single points in VASP (r²SCAN, r²SCAN+rVV10, PBEsol, RPBE), 2 runs (143 to 144 atoms): 433 to 3,072 s each on 32 vCPUs (AMD EPYC).", "single points of a free atom or molecule in VASP, in several spin states (r²SCAN, r²SCAN+rVV10, PBEsol, RPBE) (1 atoms): 60 s on 16 vCPUs (AMD EPYC).", "r²SCAN single point in VASP, with Bader's charges by critic2 (144 atoms): 361 s on 32 vCPUs (AMD EPYC).", "single points in VASP (r²SCAN, HSE06), 2 runs (143 to 144 atoms): 2,280 to 10,755 s each on 32 vCPUs (AMD EPYC, Intel Xeon).", "single points of a free atom or molecule in VASP, in several spin states (r²SCAN, HSE06) (1 atoms): 67 s on 16 vCPUs (AMD EPYC)."]}